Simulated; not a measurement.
{"material": "amorphous SiO₂/largely crystalline HfO₂ with an oxide layer of Ge, at 3.6×10¹⁴ cations/cm²", "family": "thinner and thicker dipole layers between amorphous silica and largely crystalline hafnia", "design": {"dopant": "Ge", "codopant": null, "share": 50, "cations": 4}, "added_cations_1e14_per_cm2": {"Ge": 3.63}, "method": "Learned potentials made this structure. NEP89 quenched the two films, and PET-MAD relaxed them, and then, with every mass set to 25 u, melted the middle of the stack at 5000 K, held it at 3200 K for 4.5 ps, cooled it to 1400 K in 9 ps and then to 100 K, and relaxed it. r²SCAN at 500 eV (PAW, Γ point, dipole correction) then relaxed it for up to 12 steps, towards 0.12 eV/Å. Atoms tagged 0 stayed where the potentials put them, and those tagged 2 moved as one body. The undoped stacks' and crystalline oxides' values were calculated beforehand in the DFT code, with the same PAW files. A threshold shift is the vacuum step of a blank, which is the same stack with a layer of HfO₂, less this stack's. The blank's layer has as many cations as this one. What HSE06 adds to the blank is taken from a blank with eight. No cell was tested for whether bonds still join the silica to the hafnia.", "check_against_measurements": "At this dose the method failed its check. With La, Al and Y, mean shifts from the blank were 0.165 V off, where predicting no shift gives 0.166, though the three came out in the measured order. From the stack with no layer, which wasn't the check's zero, they were 0.05 V off. The measured values were interpolated or scaled from other doses, and the other elements and quantities are unchecked at this one. No measured shift was compared for Ge.", "limits": "There is no silicon channel, gate metal or fixed charge, and the layer was put at the interface by hand. The potentials have no explicit long-range electrostatics. PET-MAD's energies favour large dipoles more than r²SCAN's do, so it probably exaggerates differences between layers. The slab's free faces can set its gap. The melt's height is fixed by an assumed volume for each oxide, which the added thickness mostly repeats.", "note": "This is one small glass. Its step scatters from glass to glass by 0.6 to 1.2 V, depending on the layer, so only the mean of many is a prediction. A state's shares are as the DFT code divides it among the atoms, and another division would give other shares.", "zero_of_the_shifts": "The blank only adds HfO₂ to HfO₂, which should shift nothing, yet its vacuum step lies 0.21 ± 0.05 V from that of the stack with no layer, for an unknown cause. So the zero of these shifts is unsure by about that much, and those from the blank were mostly more negative than the measured ones.", "threshold_shift_of_all_cells_V": {"mean": 0.013, "standard_error": 0.075, "cells": 125, "mean_from_the_stack_with_no_layer": 0.232}, "r2SCAN": {"vacuum_step_hafnia_less_silica_eV": 0.256, "slab_gap_eV": 3.114, "highest_filled_state_shares": {"O": 0.95, "Si": 0.0, "Hf": 0.04, "Ge": 0.0}, "lowest_empty_state_shares": {"O": 0.58, "Si": 0.41, "Hf": 0.0, "Ge": 0.01}, "threshold_shift_V": -1.478, "largest_force_left_eV_per_angstrom": 0.08, "dopants": {"Ge": {"effective_coordination_number": 3.96, "oxygen_bond_angstrom": 1.755, "share_of_its_oxygens_on_Si": 0.33, "share_of_its_oxygens_on_Hf": 0.6}}, "Si_O_Si_bridges": 40, "oxygens_on_one_Si": 16, "O_O_bonds": 0}, "structure_from_the_learned_potentials": {"cell_angstrom": [10.5, 10.5, 28.0], "elements": "O O Si O Si O Si O O O O Si O Si O O Si O O O O O O Si O O O O Si O O O Si Si Si O O Si O O Si O Si O O Si Si O O Si O Si Si O Si Si O O O O O O O O O O O Si O O Si Si Hf O O Hf O Hf Hf O O O O O O Hf O Hf O O O O O Hf Hf O Hf Hf O O Hf Hf O O Hf Hf Hf O O Hf O Hf O O O O O O Hf Hf O O O Hf O Hf O O O O O O O O O O O O Hf O O O Hf Hf O O O O Ge O Ge Ge O O Ge O", "tags": "111000110001001010101111110011110111101001001100010100001011100110110101222222112212222211212222122111211211212111222212121211211121111121121121111111111111", "positions_angstrom": [[7.326, 3.024, 10.463], [3.44, 5.842, 9.952], [0.104, 3.619, 10.015], [10.055, 2.446, 9.053], [4.059, 4.326, 6.103], [10.076, 6.903, 7.895], [2.712, 7.187, 10.619], [7.831, 9.548, 15.5], [9.13, 8.247, 6.016], [6.52, 6.773, 7.858], [8.006, 0.011, 5.948], [4.798, 9.295, 10.498], [5.602, 4.932, 6.037], [1.937, 6.441, 5.795], [1.485, 4.199, 9.472], [5.473, 0.71, 6.686], [5.498, 6.096, 15.524], [7.048, 4.171, 8.09], [10.379, 10.348, 14.736], [9.766, 10.467, 7.801], [9.073, 0.585, 10.334], [5.324, 8.132, 9.517], [4.745, 0.348, 9.943], [3.545, 1.436, 9.589], [3.846, 3.061, 9.738], [10.444, 2.825, 11.405], [3.003, 5.303, 5.257], [2.064, 6.485, 7.42], [9.706, 1.999, 18.832], [6.705, 6.468, 16.634], [2.404, 1.068, 10.686], [4.9, 7.324, 14.685], [3.913, 1.186, 6.53], [9.708, 1.321, 11.661], [7.971, 3.919, 9.359], [5.809, 9.175, 11.794], [2.56, 7.096, 12.218], [9.46, 9.825, 6.311], [7.81, 7.881, 10.182], [7.665, 1.368, 8.143], [1.809, 9.397, 6.053], [8.592, 9.365, 12.674], [6.841, 5.403, 7.035], [6.835, 9.361, 8.062], [1.287, 7.323, 9.832], [1.998, 0.642, 12.243], [6.793, 7.977, 8.917], [0.389, 10.054, 5.527], [3.007, 0.001, 5.82], [5.579, 3.38, 14.202], [3.948, 2.685, 5.811], [3.109, 4.429, 9.176], [1.074, 7.456, 8.256], [0.328, 6.162, 5.49], [9.141, 1.09, 8.817], [9.542, 6.713, 6.368], [3.994, 3.328, 14.402], [3.537, 4.511, 7.584], [2.51, 4.515, 12.607], [5.978, 3.057, 12.648], [9.325, 4.689, 9.691], [3.166, 1.264, 7.975], [1.465, 8.93, 7.615], [2.187, 1.922, 13.21], [3.295, 8.702, 10.539], [2.218, 7.992, 5.291], [4.608, 10.168, 15.042], [7.499, 3.019, 12.143], [8.254, 5.712, 6.255], [0.393, 0.381, 12.161], [6.946, 0.243, 7.192], [2.519, 3.377, 13.77], [9.755, 8.845, 22.306], [2.751, 2.348, 20.737], [8.0, 4.752, 22.732], [8.004, 0.938, 21.217], [9.75, 2.35, 20.734], [4.502, 0.938, 21.22], [3.476, 5.217, 18.065], [4.312, 3.561, 18.825], [2.752, 7.595, 20.72], [1.003, 9.99, 22.738], [10.246, 9.0, 17.15], [8.006, 9.994, 22.738], [9.754, 5.068, 20.918], [6.254, 8.846, 22.31], [6.252, 10.322, 20.928], [1.005, 6.183, 21.2], [9.734, 1.104, 17.321], [6.866, 3.707, 17.621], [4.5, 9.993, 22.743], [2.308, 10.346, 18.055], [9.758, 7.596, 20.718], [2.754, 3.601, 22.318], [6.253, 3.604, 22.314], [8.001, 2.308, 22.689], [2.782, 2.005, 18.388], [9.752, 3.602, 22.316], [9.755, 10.322, 20.922], [4.292, 5.409, 16.353], [8.287, 10.166, 17.33], [8.832, 5.725, 13.803], [4.504, 2.306, 22.694], [4.423, 0.971, 19.221], [6.383, 7.518, 18.56], [1.003, 0.937, 21.216], [8.241, 5.006, 17.39], [2.119, 9.057, 15.79], [1.003, 7.547, 22.676], [0.74, 7.442, 16.324], [1.004, 4.746, 22.734], [0.498, 3.815, 16.542], [4.862, 8.742, 18.012], [0.018, 5.822, 12.8], [6.253, 5.069, 20.912], [8.006, 7.553, 22.671], [6.248, 2.348, 20.733], [2.755, 5.066, 20.92], [3.116, 8.693, 18.75], [8.004, 6.186, 21.198], [9.022, 4.554, 15.478], [4.505, 4.75, 22.734], [10.487, 5.77, 17.06], [2.753, 8.844, 22.308], [4.603, 6.428, 19.157], [0.909, 0.108, 16.449], [0.999, 2.303, 22.691], [7.882, 6.126, 19.019], [1.993, 6.846, 14.705], [1.429, 4.014, 14.794], [6.255, 7.599, 20.719], [0.791, 1.565, 19.168], [2.239, 7.13, 17.866], [7.462, 6.947, 12.941], [1.578, 1.997, 16.565], [9.591, 3.501, 18.145], [4.507, 7.552, 22.671], [7.695, 8.922, 18.654], [5.937, 2.255, 18.56], [2.753, 10.32, 20.924], [4.329, 1.97, 16.938], [8.158, 1.343, 19.112], [4.504, 6.185, 21.199], [3.447, 8.708, 14.371], [8.264, 4.33, 12.537], [2.776, 9.902, 12.885], [6.507, 0.7, 17.212], [1.878, 4.011, 18.006], [5.317, 0.952, 15.914], [8.387, 1.709, 12.527], [7.391, 8.321, 11.915], [1.679, 5.944, 13.235], [6.147, 4.873, 14.601], [9.668, 7.535, 14.797], [9.116, 9.203, 14.376], [6.241, 2.139, 14.987]]}, "structure_after_r2SCAN": {"cell_angstrom": [10.5, 10.5, 28.0], "elements": "O O Si O Si O Si O O O O Si O Si O O Si O O O O O O Si O O O O Si O O O Si Si Si O O Si O O Si O Si O O Si Si O O Si O Si Si O Si Si O O O O O O O O O O O Si O O Si Si Hf O O Hf O Hf Hf O O O O O O Hf O Hf O O O O O Hf Hf O Hf Hf O O Hf Hf O O Hf Hf Hf O O Hf O Hf O O O O O O Hf Hf O O O Hf O Hf O O O O O O O O O O O O Hf O O O Hf Hf O O O O Ge O Ge Ge O O Ge O", "tags": "111000110001001010101111110011110111101001001100010100001011100110110101222222112212222211212222122111211211212111222212121211211121111121121121111111111111", "positions_angstrom": [[7.202, 3.046, 10.469], [3.396, 5.82, 9.972], [0.062, 3.609, 10.046], [10.055, 2.446, 9.053], [4.059, 4.326, 6.103], [10.076, 6.903, 7.895], [2.645, 7.15, 10.65], [7.506, 9.557, 15.473], [9.13, 8.247, 6.016], [6.52, 6.773, 7.858], [8.006, 0.011, 5.948], [4.731, 9.278, 10.471], [5.602, 4.932, 6.037], [1.937, 6.441, 5.795], [1.443, 4.186, 9.476], [5.473, 0.71, 6.686], [5.196, 6.108, 15.5], [7.048, 4.171, 8.09], [10.027, 10.465, 14.709], [9.766, 10.467, 7.801], [8.982, 0.597, 10.324], [5.3, 8.153, 9.47], [4.656, 0.337, 9.947], [3.48, 1.433, 9.598], [3.799, 3.051, 9.74], [10.334, 2.816, 11.428], [3.003, 5.303, 5.257], [2.064, 6.485, 7.42], [9.348, 2.045, 18.806], [6.377, 6.501, 16.614], [2.296, 1.082, 10.654], [4.624, 7.328, 14.628], [3.913, 1.186, 6.53], [9.578, 1.317, 11.676], [7.904, 3.94, 9.409], [5.72, 9.188, 11.765], [2.407, 7.071, 12.236], [9.46, 9.825, 6.311], [7.769, 7.857, 10.197], [7.665, 1.368, 8.143], [1.809, 9.397, 6.053], [8.422, 9.366, 12.657], [6.841, 5.403, 7.035], [6.835, 9.361, 8.062], [1.245, 7.296, 9.826], [1.86, 0.636, 12.202], [6.793, 7.977, 8.917], [0.389, 10.054, 5.527], [3.007, 0.001, 5.82], [5.332, 3.395, 14.175], [3.948, 2.685, 5.811], [3.07, 4.418, 9.183], [1.074, 7.456, 8.256], [0.328, 6.162, 5.49], [9.141, 1.09, 8.817], [9.542, 6.713, 6.368], [3.743, 3.394, 14.326], [3.537, 4.511, 7.584], [2.216, 4.503, 12.537], [5.813, 3.074, 12.639], [9.277, 4.673, 9.724], [3.166, 1.264, 7.975], [1.465, 8.93, 7.615], [2.006, 1.904, 13.188], [3.255, 8.642, 10.533], [2.218, 7.992, 5.291], [4.304, 10.164, 15.048], [7.341, 3.018, 12.159], [8.254, 5.712, 6.255], [0.261, 0.35, 12.126], [6.946, 0.243, 7.192], [2.258, 3.387, 13.723], [9.382, 8.894, 22.277], [2.378, 2.397, 20.709], [7.627, 4.801, 22.704], [7.63, 0.986, 21.189], [9.376, 2.399, 20.706], [4.129, 0.986, 21.192], [3.132, 5.272, 18.023], [3.963, 3.609, 18.765], [2.378, 7.644, 20.692], [0.63, 10.038, 22.709], [9.907, 9.052, 17.096], [7.633, 10.043, 22.71], [9.38, 5.117, 20.89], [5.88, 8.895, 22.281], [5.878, 10.371, 20.9], [0.631, 6.232, 21.172], [9.378, 1.14, 17.303], [6.535, 3.731, 17.596], [4.126, 10.042, 22.715], [1.962, 10.388, 17.997], [9.385, 7.645, 20.69], [2.38, 3.65, 22.29], [5.879, 3.653, 22.285], [7.627, 2.357, 22.661], [2.428, 2.076, 18.353], [9.378, 3.651, 22.288], [9.381, 10.371, 20.894], [3.965, 5.45, 16.316], [7.948, 10.196, 17.305], [8.616, 5.767, 13.792], [4.131, 2.355, 22.666], [4.056, 1.018, 19.187], [6.026, 7.553, 18.544], [0.63, 0.986, 21.188], [7.893, 5.04, 17.379], [1.753, 9.124, 15.678], [0.63, 7.596, 22.648], [0.437, 7.496, 16.313], [0.63, 4.795, 22.706], [0.151, 3.867, 16.486], [4.512, 8.792, 17.996], [-0.21, 5.89, 12.77], [5.88, 5.118, 20.884], [7.632, 7.602, 22.643], [5.875, 2.397, 20.705], [2.381, 5.115, 20.892], [2.783, 8.773, 18.756], [7.63, 6.235, 21.17], [8.746, 4.592, 15.458], [4.131, 4.799, 22.706], [10.188, 5.825, 17.025], [2.379, 8.893, 22.28], [4.249, 6.468, 19.125], [0.57, 0.168, 16.427], [0.625, 2.352, 22.662], [7.52, 6.149, 18.993], [1.724, 6.838, 14.708], [1.147, 4.02, 14.729], [5.882, 7.648, 20.691], [0.433, 1.605, 19.14], [1.926, 7.228, 17.825], [7.213, 6.919, 12.901], [1.207, 2.058, 16.535], [9.253, 3.539, 18.096], [4.133, 7.601, 22.643], [7.346, 8.946, 18.616], [5.582, 2.295, 18.548], [2.38, 10.369, 20.896], [3.962, 1.997, 16.882], [7.803, 1.387, 19.084], [4.13, 6.234, 21.171], [3.163, 8.709, 14.361], [8.112, 4.326, 12.543], [2.636, 9.886, 12.809], [6.161, 0.729, 17.204], [1.536, 4.074, 17.95], [4.982, 0.974, 15.906], [8.239, 1.706, 12.512], [7.261, 8.308, 11.9], [1.445, 5.944, 13.231], [5.882, 4.883, 14.605], [9.388, 7.58, 14.773], [8.829, 9.253, 14.385], [5.928, 2.126, 14.962]]}, "run_times": ["melt and quench of 2 cells with the learned potential PET-MAD, 64 runs (156 atoms): 2,518 to 5,607 s each on 4 vCPUs (AMD EPYC, Intel Xeon).", "r²SCAN relaxation, 128 runs (156 atoms): 89 to 1,239 s each on 16 vCPUs (AMD EPYC, Intel Xeon).", "HSE06 single point, 3 runs (156 atoms): 444 to 1,556 s each on 16 vCPUs (AMD EPYC, Intel Xeon)."]}